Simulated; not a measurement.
{"molecule": "TiCl2(OH)", "what": "The cross section and rate for the ionisation of dichloro(hydroxo)titanium by electrons, with its polarisability, in the gas", "formula": "HCl2OTi", "ligands": {"OH": "hydroxo"}, "about": "Each species is calculated as one molecule in vacuum, in its lowest form found. Molecules are chosen to fill series, and some have never been made.", "series": ["The ions of MCl2(OH), in the gas", "The ions of Ti(OH)X2, in the gas", "The ions of TiCl2X, in the gas", "The ions of TiClₙ(OH), in the gas", "The ions of TiCl₃₋ₙ(OH)ₙ, in the gas", "The ions of TiCl2(OH)ₙ, in the gas"], "method": {"structure": "The lowest form found of the neutral, a doublet, from starts that the learned potential OrbMol-v2 proposed. It was relaxed in ωB97X-D3(BJ), in PySCF.", "cross_section": "The binary-encounter-Bethe (BEB) model of Kim and Rudd (Phys. Rev. A 50, 3954), a formula with no fitted constant, on the binding and kinetic energies of Hartree–Fock orbitals from PySCF 2.15.1. Those are in def2-TZVP. The level with the largest share (71%) of the orbital that ωB97X-D3(BJ)'s ion lacks is moved to ωB97M-V's vertical ionisation energy, as is any that lies above that, and the others keep Hartree–Fock's energies, which are often too deep. The rates depend strongly on those levels, so they're rougher than the peak. It's the total over all the ions that a collision gives, but leaves out excitation followed by autoionisation. Orbitals of like energies are listed together. Atoms beyond Ne have that basis uncontracted, and SBKJC core potentials, after Huo and Kim (Chem. Phys. Lett. 319, 576). Ionisation from those cores is left out.", "on_G₀W₀'s_levels": "The same sum, on ωB97X-D3(BJ)'s orbitals in that basis, with their binding energies from PySCF's G₀W₀ (density-fitted, by analytic continuation), and with no level moved. Each estimates a band of the photoelectron spectrum, without spin–orbit coupling, though beyond about 20 eV a real band often breaks up into satellites. Levels that DFT puts deeper than 40 eV only keep DFT's energies, and are marked so. A level's make-up is Löwdin's, in the free atoms' orbitals. Each spin has levels of its own, which only roughly stand for the ion's multiplets.", "dipole_and_polarisability": "ωB97M-V without its VV10 term, in PySCF, with all electrons in x2c-TZVPPall and diffuse functions. The polarisability is the electronic part alone, from the dipole in small static fields."}, "checks_against_measurements": ["On 1 measured peak cross section of a transition metal's compound, BEB on Hartree–Fock's levels is off by 0.30 Å² (2.0%), but that is too few to judge. BEB on G₀W₀'s levels is off by 9.7%.", "The rates, and the cross sections away from the peak, aren't checked.", "On 23 measured first photoelectron bands of transition metals' compounds (mostly closed shells), G₀W₀ is off by a mean of 0.25 eV (2.6%) and at most 0.7 eV, which passes the limit of 5% that was set beforehand. Their deeper levels aren't checked.", "On 16 measured polarisabilities (of hydrides, halides, three metallocenes and OsO4), ωB97M-V is off by a mean of 0.31 Å³ (3.6%), which passes the limit of 6% that was set beforehand, as do its trends. It had no case like this one, so this counts as unchecked."], "doubts": ["Some of these results are doubtful; see the notes after them."], "vertical_ionisation_energy_eV": {"ωB97M-V": 8.97, "PBE0-D3(BJ)": 8.79, "r²SCAN-D4": 8.44, "B2GP-PLYP-D3(BJ)": 8.59, "CCSD(T)": 8.7}, "Hartree–Fock_orbitals_[binding_eV,kinetic_eV,electrons]": [[12.3, 24.7, 2], [12.6, 64.6, 1, "moved to the ionisation energy"], [12.7, 22.6, 4], [13.0, 22.3, 1], [13.0, 24.7, 1], [13.5, 30.4, 2], [14.1, 26.0, 1], [14.8, 56.3, 3], [14.9, 55.2, 1], [15.0, 62.9, 1], [19.7, 58.4, 2], [29.0, 15.8, 4], [36.0, 75.9, 2], [50.2, 66.5, 1], [51.7, 65.0, 2], [53.5, 65.7, 3], [81.6, 37.2, 1], [83.5, 37.3, 1], [559.9, 794.3, 2]], "BEB_cross_section_Å²": {"10 eV": 0.054, "12 eV": 0.163, "15 eV": 1.27, "20 eV": 3.94, "30 eV": 7.44, "50 eV": 10.3, "70 eV": 11.0, "100 eV": 10.8, "200 eV": 8.7, "500 eV": 5.19, "1000 eV": 3.16}, "its_peak": {"eV": 76, "Å²": 11.0}, "BEB_rate_coefficient_for_Maxwellian_electrons_m³_per_s": {"kT = 2 eV": {"value": 1.9e-16, "with_the_methods'_highest_and_lowest_ionisation_energies": [1.9e-16, 2.2e-16]}, "kT = 3 eV": {"value": 1.8e-15, "with_the_methods'_highest_and_lowest_ionisation_energies": [1.8e-15, 2e-15]}, "kT = 5 eV": {"value": 1.3e-14, "with_the_methods'_highest_and_lowest_ionisation_energies": [1.3e-14, 1.4e-14]}, "kT = 10 eV": {"value": 7.4e-14, "with_the_methods'_highest_and_lowest_ionisation_energies": [7.4e-14, 7.5e-14]}}, "on_G₀W₀'s_levels": {"G₀W₀_levels_[binding_eV,kinetic_eV,electrons,make-up]": [[9.1, 90.3, 1, "75% Ti 3d"], [11.6, 26.7, 2, "92% Cl 3p"], [12.1, 23.7, 6, "92% Cl 3p"], [12.6, 34.8, 2, "74% Cl 3p, 22% O 2p"], [13.2, 27.8, 1, "85% Cl 3p"], [13.2, 34.6, 1, "77% Cl 3p"], [13.2, 59.8, 2, "88% O 2p"], [13.4, 53.5, 2, "61% O 2p"], [18.0, 61.0, 2, "70% O 2p"], [24.3, 16.0, 4, "91% Cl 3s"], [31.2, 76.6, 2, "74% O 2s"], [44.7, 65.2, 2, "99% Ti 3p", "DFT's"], [45.8, 64.8, 4, "98% Ti 3p", "DFT's"], [70.7, 36.9, 2, "98% Ti 3s", "DFT's"], [523.8, 793.8, 2, "100% O 1s", "DFT's"]], "BEB_cross_section_Å²": {"10 eV": 0.0339, "12 eV": 0.152, "15 eV": 1.89, "20 eV": 4.87, "30 eV": 8.73, "50 eV": 11.8, "70 eV": 12.4, "100 eV": 12.1, "200 eV": 9.7, "500 eV": 5.75, "1000 eV": 3.5}, "its_peak": {"eV": 74, "Å²": 12.5}, "BEB_rate_coefficient_for_Maxwellian_electrons_m³_per_s": {"kT = 2 eV": 2.5e-16, "kT = 3 eV": 2.4e-15, "kT = 5 eV": 1.7e-14, "kT = 10 eV": 8.8e-14}, "agreement": "Its first level, at 9.12 eV, is 2% above ωB97M-V's vertical ionisation energy. Its peak is 13% above that on Hartree–Fock's levels, and its rate at kT = 3 eV is 29% above theirs."}, "in_ωB97M-V": {"dipole_moment_D": 3.04, "mean_polarisability_Å³": 9.96}, "atoms_in_ωB97X-D3(BJ)_Å": "Ti 0.000 0.000 0.000; Cl -0.548 0.899 -1.949; Cl 2.049 -0.778 0.326; O -1.195 -0.097 1.293; H -1.841 -0.154 1.994", "notes_on_the_results": {"doubts": ["CCSD(T) is unsure, since its triples move it by 0.74 eV for the vertical ionisation energy."]}, "run_times": ["ωB97X-D3(BJ) relaxations of a neutral species, with its vibrations, and its single points in four functionals and with spin–orbit coupling, and its ions at that structure, its Hartree–Fock orbitals and its dipole in small fields, in PySCF (5 atoms): 733 s on 4 vCPUs (AMD EPYC).", "ωB97X-D3(BJ) single points of a neutral and its cation, with the neutral's Hartree–Fock orbitals and G0W0 levels, in PySCF (5 atoms): 68 s on 4 vCPUs (AMD EPYC)."]}